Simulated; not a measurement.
{"defect": "a vacancy of Si", "place": "1.6 Å into the Si₀.₇₅Ge₀.₂₅ from interface 4, the lower (001) face of Si₀.₇₅Ge₀.₂₅ under SiO₂", "stack": "HfO₂/SiO₂ on Si₀.₇₅Ge₀.₂₅(001)", "series": ["the Si vacancy in a stack of HfO₂/SiO₂ on Si₀.₇₅Ge₀.₂₅(001), by its depth at interface 4, the lower (001) face of Si₀.₇₅Ge₀.₂₅ under SiO₂"], "model": "The clean cell has 289 atoms and is 10.9 × 10.9 Å in the plane. It repeats 16 Å of Si₀.₇₅Ge₀.₂₅, 6 Å of amorphous SiO₂, 10 Å of amorphous HfO₂ and 6 Å of amorphous SiO₂, with no vacuum. The cell is a periodic stack of 16 Å of Si₀.₇₅Ge₀.₂₅(001), at Si's r²SCAN lattice in the plane, and 10 Å of amorphous HfO₂, of about 9.5 g/cm³, with 6 Å of amorphous SiO₂ between them on each side. The alloy is ordered, and its outermost plane on each face is all Si. The channel's two faces have 24 Si–O and 4 Si–H bonds, and 2 Si–Si between their own atoms. The film has just enough oxygen to close every shell. The learned potentials NEP89 and PET-MAD melted the film and cooled it over about 160 ps, with restraints that kept the faces' chosen bonds, the layers and a small dipole, and kept it from crystallising. It was chosen from several such quenches for a clean gap and a weak field in the channel, in r²SCAN, as HfO₂/SiO₂ on Si(001), whose elements were then changed. r²SCAN made and undid 12 defects in it, to let it settle, and relaxed its atoms and its period. A real interface has many local structures, and this is only one model.", "method": "Plane-wave PAW DFT in our DFT code, with waves that fade out about a cutoff of 510 eV and end at 561, the one k-point (¼, ¼, ¼) and 0.01 eV of Gaussian smearing. The meta-GGA r²SCAN and the screened hybrid HSE06 each relaxed all the atoms, at a fixed lattice. The learned potential PET-MAD, which knows no charge, relaxed 72 starts near this site and proposed 32 forms. Rough neutral single points, and then the relaxed states' orbitals, suggested which charges could be stable with the Fermi level between about -1.6 and 2.5 eV on HSE06's scale below. No charge past ±4 was tried, nor past ±2 in a cell that differs from the clean one only by an O atom or an added H. r²SCAN relaxed the likeliest forms, and some that were built by rule, with the charge +4, +3, +2, +1, 0, −1, −2, −3 or −4. In each charge that it held, it also relaxed any new form among the lowest two that another learned potential found from those forms and 32 or more distortions. That search had two rounds, whose starts and forms are counted together, repeats included. The second had more and other distortions, and handed up to twice as many forms to r²SCAN. HSE06 relaxed the lowest of them and further starts, with the charge +2, +1, 0, −1 or −2. Each charge's lowest state was then solved again, in every functional, with a free spin and a search for lower electronic states. A charge counts only if it stays at the defect. Its periodic images are removed by this study's own solution of Komsa and Pasquarello's model, with a Gaussian charge and a fitted dipole between layers of calculated permittivity, lined up at the far atoms. As a check, HSE06 relaxed each state again in a cell of twice the area, without that search. A layer's band edges are calculated apart, in the same functional on a k-mesh, and lined up by the potential at its inner atoms. They are the bulk material's, and lack a thin layer's confinement, though a monolayer's are those of the lone sheet. A crystal's have r²SCAN's shift from spin–orbit coupling, which nothing else has, and a glass's lie in the tails of its bands. No energy has vibrations or temperature.", "known_errors": "Against 10 measured levels of dangling bonds at Si and SiC under SiO₂, HSE06 was 0.58 eV off on average (28% of the gap). That failed our check, as it did no better between like cases than predicting no change. On Si its +1/0 levels were on average 0.31 eV too low (28%), and its 0/−1 levels 0.13 eV too high (12%). On SiC those of a C adatom over a second-layer C, which may not be the measured centre, were 2.01 eV too high (62%). Against 46 measured levels of main-group defects in bulk crystals, placed in the middle of such stacks' channels, HSE06 gave a value for 43, and was 0.13 eV off on average (7% of the gap). That missed our marks, but beat predicting no change between like cases. Against 24 measured levels of transition metals placed likewise, HSE06 was 0.18 eV off on average (13% of the gap). That passed our check. Against 9 measured levels in insulators, which are less surely assigned, HSE06 gave a value for 7, and was 0.54 eV off on average (8% of the insulator's calculated gap), mostly too low. That missed our marks, but beat predicting no change between like cases. Against 36 measured valence offsets at insulators, HSE06 was 0.73 eV off on average (36% of their size), mostly too low. That missed our marks, but beat predicting no change between like cases. HSE06's isotropic hyperfine couplings were a median of 22% from 9 measured ones. That missed our marks, but beat predicting no change between like cases. This stack's HSE06 barrier for holes from amorphous HfO₂ into amorphous SiO₂, as a mean over its interfaces, is 0.54 eV (53%) under the median of 2 laboratories' measurements. A 4×4 k-mesh moved r²SCAN's formation energies of seven defects by up to 0.03 eV (about 1%) in a stack on Si that is 12 Å wide, and a Si vacancy's by 0.18 eV (about 5%) in one of 11 Å. The search for forms had one round unless the method says two, and it can miss a lower one, above all in a glass. After one round, a harder search put some charge over 0.1 eV lower in r²SCAN in 18 of 70 random defects, by 0.55 eV on average (19% of those formation energies) and up to 1.3. After two, a third round did so in 8 of 50 others, by 0.47 eV on average (23% of those formation energies) and up to 1.0. A state with fewer than two unpaired electrons had our DFT code's light search for lower electronic states, and its standard one lowered none of 180 such states. In 139 defects, VASP's r²SCAN levels on the same structures differed by 0.02 eV on average (0.8% of the first layer's HSE06 gap).", "notes": ["In HSE06's charge +2 and +1 a neighbouring O has moved into the vacant site and left its own, which makes another defect. So a level between such a charge and another joins two different defects.", "In HSE06 these atoms have left their sites in the clean stack, by up to 2.5 Å: in charge +1, 0, −1 and −2, O110. The energies and levels of such a charge include that rearrangement.", "In charge +2 the atoms ended in different forms in HSE06 and r²SCAN, so part of their difference is one of structure.", "A cell of twice the area moves HSE06's energy of charge 0 by -0.23 eV, so the values aren't converged to better than that.", "At a level outside the gap of Si₀.₇₅Ge₀.₂₅, one of the two charges would in time give its carrier to those bands. It stays at the defect here, since this thin cell's gap is wider or its own atoms hold it."], "conventions": "Edges, levels and orbitals count from each functional's own valence edge of Si₀.₇₅Ge₀.₂₅, where that layer comes nearest to the defect. A formation energy has the Fermi level there, and exchanges atoms with Si. A solid element has its r²SCAN structure, a dense k-mesh, and no spin unless it's Cr, Mn, Fe, Co or Ni. Atoms keep their numbers in the clean stack. The near atoms' places count from the defect's centre, with z across the layers. Each is at its periodic image nearest that, so a bond may cross the cell's edge. An IAO charge is an atom's charge in our DFT code's intrinsic atomic orbitals. A distortion includes any shift of whole layers against each other, which so small a cell can exaggerate.", "the_site_in_the_clean_stack_in_HSE06": {"atoms": [{"atom": "Si11", "bonds_angstrom": ["Si 2.385", "Si 2.386", "Si 2.387", "Si 2.387"], "bond_angles_degrees": [100.5, 102.4, 104.3, 115.4, 116.6, 117.6], "iao_charge": -0.17}], "distances_between_its_neighbours_angstrom": [3.67, 3.72, 3.77, 4.03, 4.06, 4.08]}, "band_edges_eV": {"HSE06": {"Si₀.₇₅Ge₀.₂₅": {"valence": 0.0, "conduction": 0.91}, "amorphous HfO₂": {"valence": -3.5, "conduction": 2.06}, "amorphous SiO₂": {"valence": -4.07, "conduction": 3.4}}, "HISS": {"Si₀.₇₅Ge₀.₂₅": {"valence": 0.0, "conduction": 1.17}, "amorphous HfO₂": {"valence": -3.93, "conduction": 2.42}, "amorphous SiO₂": {"valence": -4.61, "conduction": 3.94}}, "TASK": {"Si₀.₇₅Ge₀.₂₅": {"valence": 0.0, "conduction": 0.84}, "amorphous HfO₂": {"valence": -3.24, "conduction": 2.07}, "amorphous SiO₂": {"valence": -3.85, "conduction": 4.64}}, "r²SCAN": {"Si₀.₇₅Ge₀.₂₅": {"valence": 0.0, "conduction": 0.57}, "amorphous HfO₂": {"valence": -2.99, "conduction": 1.46}, "amorphous SiO₂": {"valence": -3.46, "conduction": 2.91}}, "G₀W₀ from HSE06, in the bulk crystal, on HSE06's scale, with no like correction to the defect's levels": {"known_error": "G₀W₀'s edges aren't shown to be better than the hybrids'. It has no vertex terms or vibrations, its gap of Si is 1.41 eV, or 26% over the 1.12 measured at room temperature, and a start from r²SCAN made seven crystals' gaps 6 to 15% narrower.", "Si₀.₇₅Ge₀.₂₅": {"valence": -0.55, "conduction": 0.63}}}, "lowest held charges as the Fermi level rises through the gap of Si₀.₇₅Ge₀.₂₅": {"HSE06": ["0", "−1"], "HISS": ["0", "−1"], "TASK": ["0", "−1"], "r²SCAN": ["0", "−1"]}, "charge_transition_levels": [{"charges": "+2/+1", "eV": {"HSE06": -0.22, "HISS": -0.18, "TASK": -0.35, "r²SCAN": -1.26}, "against Si₀.₇₅Ge₀.₂₅": {"under the valence edge": ["HSE06", "HISS", "TASK", "r²SCAN"]}, "in_HSE06": {"both_charges_can_be_the_lowest": false, "mass_weighted_distortion_angstrom_root_u": 2.7, "from the edges of Si₀.₇₅Ge₀.₂₅, eV": {"over_valence": -0.22, "under_conduction": 1.13}, "from the edges of amorphous HfO₂, eV": {"over_valence": 3.28, "under_conduction": 2.27}, "from the edges of amorphous SiO₂, eV": {"over_valence": 3.85, "under_conduction": 3.62}, "at the fixed atoms of charge +2": {"relaxation_energy_eV": 0.25}, "eV in a cell of twice the area": -0.26}}, {"charges": "+2/0", "eV": {"HSE06": -0.3, "HISS": -0.11, "TASK": -0.5, "r²SCAN": -0.97}, "against Si₀.₇₅Ge₀.₂₅": {"under the valence edge": ["HSE06", "HISS", "TASK", "r²SCAN"]}, "in_HSE06": {"both_charges_can_be_the_lowest": true, "mass_weighted_distortion_angstrom_root_u": 13.9, "note": "The two charges differ in their bonds, so the distortion and any relaxation energy include that rebonding, which may have a barrier.", "from the edges of Si₀.₇₅Ge₀.₂₅, eV": {"over_valence": -0.3, "under_conduction": 1.22}, "from the edges of amorphous HfO₂, eV": {"over_valence": 3.2, "under_conduction": 2.36}, "from the edges of amorphous SiO₂, eV": {"over_valence": 3.76, "under_conduction": 3.71}, "eV in a cell of twice the area": -0.46}}, {"charges": "+1/0", "eV": {"HSE06": -0.39, "HISS": -0.04, "TASK": -0.64, "r²SCAN": -0.68}, "against Si₀.₇₅Ge₀.₂₅": {"under the valence edge": ["HSE06", "HISS", "TASK", "r²SCAN"]}, "in_HSE06": {"both_charges_can_be_the_lowest": false, "mass_weighted_distortion_angstrom_root_u": 13.3, "that without the shift of the whole Si₀.₇₅Ge₀.₂₅ against the rest": 12.0, "note": "The two charges differ in their bonds, so the distortion and any relaxation energy include that rebonding, which may have a barrier.", "from the edges of Si₀.₇₅Ge₀.₂₅, eV": {"over_valence": -0.39, "under_conduction": 1.3}, "from the edges of amorphous HfO₂, eV": {"over_valence": 3.11, "under_conduction": 2.45}, "from the edges of amorphous SiO₂, eV": {"over_valence": 3.68, "under_conduction": 3.8}, "eV in a cell of twice the area": -0.65}}, {"charges": "0/−1", "eV": {"HSE06": 0.46, "HISS": 0.63, "TASK": 0.35, "r²SCAN": 0.22}, "against Si₀.₇₅Ge₀.₂₅": {"in the gap": ["HSE06", "HISS", "TASK", "r²SCAN"]}, "in_HSE06": {"both_charges_can_be_the_lowest": true, "mass_weighted_distortion_angstrom_root_u": 2.7, "from the edges of Si₀.₇₅Ge₀.₂₅, eV": {"over_valence": 0.46, "under_conduction": 0.45}, "from the edges of amorphous HfO₂, eV": {"over_valence": 3.96, "under_conduction": 1.59}, "from the edges of amorphous SiO₂, eV": {"over_valence": 4.53, "under_conduction": 2.94}, "at the fixed atoms of charge 0": {"relaxation_energy_eV": 0.19}, "at the fixed atoms of charge −1": {"relaxation_energy_eV": 0.18}, "eV in a cell of twice the area": 0.62}}, {"charges": "−1/−2", "eV": {"HSE06": 0.93, "HISS": 1.26, "TASK": 0.91, "r²SCAN": 0.7}, "against Si₀.₇₅Ge₀.₂₅": {"over the conduction edge": ["HSE06", "HISS", "TASK", "r²SCAN"]}, "in_HSE06": {"both_charges_can_be_the_lowest": true, "from the edges of Si₀.₇₅Ge₀.₂₅, eV": {"over_valence": 0.93, "under_conduction": -0.02}, "from the edges of amorphous HfO₂, eV": {"over_valence": 4.43, "under_conduction": 1.13}, "from the edges of amorphous SiO₂, eV": {"over_valence": 5.0, "under_conduction": 2.48}, "at the fixed atoms of charge −2": {"relaxation_energy_eV": 0.21}, "eV in a cell of twice the area": 1.13}}], "U = E(q+1) + E(q−1) − 2E(q), in eV, by q": {"+1": {"HSE06": -0.18, "HISS": 0.14, "TASK": -0.29, "r²SCAN": 0.57}, "0": {"HSE06": 0.85, "HISS": 0.67, "TASK": 0.99, "r²SCAN": 0.9}, "−1": {"HSE06": 0.47, "HISS": 0.63, "TASK": 0.55, "r²SCAN": 0.48}}, "charge_states": [{"charge": "+2", "formation_energy_eV": {"HSE06": 3.09, "HISS": 3.12, "r²SCAN": 4.34}, "in_HSE06": {"net_spin_moment_mu_B": 0, "atoms": [{"atom": "Si3", "bonds_angstrom": {"O113": 1.613, "O110": 1.706, "Si12": 2.343, "Si4": 2.361}, "bond_angles_degrees": [102.8, 103.0, 107.4, 109.2, 111.4, 123.0], "iao_charge": 1.07, "iao_charge_in_the_clean_stack": 1.07}, {"atom": "Si19", "bonds_angstrom": {"O110": 1.709, "Si28": 2.375, "Ge10": 2.397, "Si25": 2.434}, "bond_angles_degrees": [99.5, 100.4, 107.7, 108.1, 114.7, 127.2], "iao_charge": 0.55, "iao_charge_in_the_clean_stack": 0.01}, {"atom": "Si24", "bonds_angstrom": {"Si27": 2.287, "Ge16": 2.331, "Ge32": 2.341}, "bond_angles_degrees": [115.0, 117.2, 120.8], "iao_charge": 0.29, "iao_charge_in_the_clean_stack": 0.05}, {"atom": "Si8", "bonds_angstrom": {"O118": 1.578, "O108": 1.584, "Si14": 2.357}, "bond_angles_degrees": [109.7, 112.3, 136.7], "iao_charge": 1.35, "iao_charge_in_the_clean_stack": 1.08}, {"atom": "Si4", "bonds_angstrom": {"H114": 1.484, "Si3": 2.361, "Ge15": 2.37, "Ge10": 2.372}, "bond_angles_degrees": [98.7, 98.8, 108.9, 112.4, 116.6, 118.9], "iao_charge": 0.08, "iao_charge_in_the_clean_stack": 0.73}, {"atom": "O110", "bonds_angstrom": {"Si3": 1.706, "Si19": 1.709}, "bond_angles_degrees": [121.4], "iao_charge": -0.89, "iao_charge_in_the_clean_stack": -0.9}], "distances_across_the_defect_angstrom": {"Si3–Si19": 2.98, "Si19–Si24": 4.22, "Si19–Si8": 4.6, "Si3–Si24": 4.65, "Si24–Si8": 4.68, "Si3–Si8": 4.7}, "new_bonds_angstrom": {"Si3–Si4": 2.36, "Si19–O110": 1.71}, "broken_bonds_angstrom": {"Si4–O110": 3.21}, "largest_move_of_a_host_atom_angstrom": {"within 5 Å": 2.55, "beyond": 0.79}, "localised_orbitals": [{"eV": 0.06, "spin": "both", "filling": 0.0, "share_on_the_near_atoms": 0.57, "largest_shares": {"Si24": 0.42}}, {"eV": 0.79, "spin": "both", "filling": 0.0, "share_on_the_near_atoms": 0.56, "largest_shares": {"Si8": 0.25, "Si14": 0.08, "Si5": 0.05, "Si22": 0.04}}], "included_correction_for_periodic_images_eV": -0.23, "near_atoms_angstrom": {"O110": [0.87, 0.09, 0.1], "Si19": [1.42, 1.18, 1.29], "Si3": [1.96, -0.69, -0.97], "Si24": [-1.61, -1.7, 1.83], "O108": [-2.7, -0.01, -1.29], "Si8": [-2.17, 1.46, -1.57], "O113": [1.52, -1.25, -2.41], "Si25": [0.06, 2.47, 2.84], "Si12": [2.77, -2.59, 0.12], "O180": [-0.4, -0.53, -3.74], "Ge10": [2.65, 2.72, -0.06], "O118": [-1.67, 1.64, -3.05], "Si28": [2.74, -0.04, 2.85], "Si14": [-2.75, 2.86, 0.23], "Si4": [3.66, 0.93, -1.25], "Ge16": [-2.81, -2.83, 0.18], "Ge32": [-2.79, 0.01, 2.91], "Si27": [0.02, -2.77, 3.03], "H114": [4.13, 1.16, -2.63], "Ge15": [5.32, -0.05, 0.12]}}, "change of HSE06's formation energy in a cell of twice the area, eV": 0.07, "higher_forms_without_the_electronic_search": {"HSE06": [{"eV_higher": 0.84, "net_spin_moment_mu_B": 0}], "r²SCAN": [{"eV_higher": 0.22, "net_spin_moment_mu_B": 0, "new_bonds_angstrom": {"Si7–Si8": 2.42, "Si14–O108": 1.7}, "broken_bonds_angstrom": {"Si7–O108": 3.53, "Si8–Si14": 3.04}}]}}, {"charge": "+1", "formation_energy_eV": {"HSE06": 2.88, "HISS": 2.94, "r²SCAN": 3.09}, "in_HSE06": {"net_spin_moment_mu_B": 1, "atoms": [{"atom": "Si3", "bonds_angstrom": {"O113": 1.62, "O110": 1.691, "Si12": 2.345, "Si4": 2.358}, "bond_angles_degrees": [101.6, 103.0, 108.5, 109.9, 112.3, 121.8], "iao_charge": 1.07, "iao_charge_in_the_clean_stack": 1.07}, {"atom": "Si19", "bonds_angstrom": {"O110": 1.706, "Si28": 2.377, "Ge10": 2.398, "Si25": 2.437}, "bond_angles_degrees": [98.0, 99.4, 107.9, 109.1, 114.6, 128.6], "iao_charge": 0.54, "iao_charge_in_the_clean_stack": 0.01}, {"atom": "Si24", "bonds_angstrom": {"Si27": 2.298, "Ge32": 2.358, "Ge16": 2.365}, "bond_angles_degrees": [108.1, 110.7, 112.7], "iao_charge": 0.03, "iao_charge_in_the_clean_stack": 0.05}, {"atom": "Si8", "bonds_angstrom": {"O108": 1.58, "O118": 1.588, "Si14": 2.359}, "bond_angles_degrees": [110.8, 111.1, 136.4], "iao_charge": 1.33, "iao_charge_in_the_clean_stack": 1.08}, {"atom": "Si4", "bonds_angstrom": {"H114": 1.486, "Si3": 2.358, "Ge15": 2.368, "Ge10": 2.377}, "bond_angles_degrees": [98.5, 98.5, 109.2, 112.5, 116.7, 118.9], "iao_charge": 0.06, "iao_charge_in_the_clean_stack": 0.73}, {"atom": "O110", "bonds_angstrom": {"Si3": 1.691, "Si19": 1.706}, "bond_angles_degrees": [123.0], "iao_charge": -0.89, "iao_charge_in_the_clean_stack": -0.9}], "distances_across_the_defect_angstrom": {"Si3–Si19": 2.98, "Si19–Si24": 3.88, "Si3–Si24": 4.36, "Si24–Si8": 4.39, "Si19–Si8": 4.58, "Si3–Si8": 4.71}, "new_bonds_angstrom": {"Si3–Si4": 2.36, "Si19–O110": 1.71}, "broken_bonds_angstrom": {"Si4–O110": 3.17}, "largest_move_of_a_host_atom_angstrom": {"within 5 Å": 2.48, "beyond": 0.74}, "hirshfeld_spins": {"Si24": 0.53}, "hyperfine_couplings_MHz": [{"atom": "Si24", "isotope": "Si-29", "isotropic": -313.7, "principal_values": [-448.6, -246.5, -245.8]}, {"atom": "Si39", "isotope": "Si-29", "isotropic": -32.8, "principal_values": [-43.7, -27.9, -26.9]}, {"atom": "Si21", "isotope": "Si-29", "isotropic": -26.4, "principal_values": [-37.9, -21.0, -20.2]}, {"atom": "Si19", "isotope": "Si-29", "isotropic": -6.2, "principal_values": [-7.7, -5.6, -5.3]}], "localised_orbitals": [{"eV": -0.56, "spin": "up", "filling": 1.0, "share_on_the_near_atoms": 0.49, "largest_shares": {"Si24": 0.31, "Ge32": 0.05}}, {"eV": 0.82, "spin": "down", "filling": 0.0, "share_on_the_near_atoms": 0.6, "largest_shares": {"Si24": 0.32, "O110": 0.05}}, {"eV": 0.99, "spin": "up", "filling": 0.0, "share_on_the_near_atoms": 0.58, "largest_shares": {"Si8": 0.28, "Si14": 0.08, "Si5": 0.06, "O108": 0.04}}, {"eV": 1.03, "spin": "down", "filling": 0.0, "share_on_the_near_atoms": 0.57, "largest_shares": {"Si8": 0.24, "Si14": 0.07, "Si24": 0.06, "Si5": 0.05}}], "included_correction_for_periodic_images_eV": -0.04, "near_atoms_angstrom": {"O110": [0.92, 0.13, 0.03], "Si19": [1.42, 1.18, 1.28], "Si3": [2.0, -0.67, -0.98], "Si24": [-1.39, -1.48, 1.63], "O108": [-2.71, -0.02, -1.32], "Si8": [-2.17, 1.45, -1.55], "O113": [1.56, -1.24, -2.43], "Si25": [0.04, 2.47, 2.83], "Si12": [2.77, -2.59, 0.13], "O180": [-0.39, -0.53, -3.75], "Ge10": [2.67, 2.73, -0.06], "O118": [-1.66, 1.64, -3.04], "Si28": [2.72, -0.04, 2.85], "Ge16": [-2.78, -2.8, 0.25], "Si14": [-2.75, 2.86, 0.25], "Si4": [3.7, 0.95, -1.24], "Ge32": [-2.77, -0.06, 2.91], "Si27": [-0.04, -2.74, 2.99], "H114": [4.19, 1.19, -2.62], "Ge15": [5.35, -0.05, 0.14]}}, "change of HSE06's formation energy in a cell of twice the area, eV": 0.03, "higher_forms_without_the_electronic_search": {"r²SCAN": [{"eV_higher": 0.36, "net_spin_moment_mu_B": 1, "new_bonds_angstrom": {"Si3–Si4": 2.45, "Si24–O110": 1.71}, "broken_bonds_angstrom": {"Si4–O110": 3.67}}, {"eV_higher": 0.92, "net_spin_moment_mu_B": 1}, {"eV_higher": 0.96, "net_spin_moment_mu_B": 1}, {"eV_higher": 1.2, "net_spin_moment_mu_B": 1, "new_bonds_angstrom": {"Si8–O115": 1.93}}]}}, {"charge": "0", "formation_energy_eV": {"HSE06": 2.49, "HISS": 2.9, "r²SCAN": 2.41}, "in_HSE06": {"net_spin_moment_mu_B": 0, "atoms": [{"atom": "Si3", "bonds_angstrom": {"O110": 1.63, "O113": 1.685, "Si4": 2.385, "Si12": 2.47}, "bond_angles_degrees": [92.6, 101.5, 109.0, 109.2, 110.3, 132.1], "iao_charge": 1.03, "iao_charge_in_the_clean_stack": 1.07}, {"atom": "Si19", "bonds_angstrom": {"Si25": 2.344, "Si28": 2.36, "Ge10": 2.557}, "bond_angles_degrees": [101.0, 102.1, 108.2], "iao_charge": 0.01, "iao_charge_in_the_clean_stack": 0.01}, {"atom": "Si24", "bonds_angstrom": {"Si27": 2.321, "Ge32": 2.379, "Ge16": 2.583}, "bond_angles_degrees": [96.6, 99.5, 110.2], "iao_charge": 0.04, "iao_charge_in_the_clean_stack": 0.05}, {"atom": "Si8", "bonds_angstrom": {"O108": 1.621, "O118": 1.637, "O113": 1.669, "Si14": 2.543}, "bond_angles_degrees": [93.0, 104.6, 106.4, 110.3, 111.6, 128.2], "iao_charge": 1.43, "iao_charge_in_the_clean_stack": 1.08}, {"atom": "Si4", "bonds_angstrom": {"H114": 1.49, "Ge10": 2.376, "Si3": 2.385, "Ge15": 2.418}, "bond_angles_degrees": [97.3, 109.8, 110.9, 111.8, 112.5, 113.5], "iao_charge": 0.07, "iao_charge_in_the_clean_stack": 0.73}, {"atom": "O110", "bonds_angstrom": {"Si203": 1.619, "Si3": 1.63}, "bond_angles_degrees": [132.5], "iao_charge": -0.91, "iao_charge_in_the_clean_stack": -0.9}, {"atom": "O113", "bonds_angstrom": {"Si8": 1.669, "Si3": 1.685}, "bond_angles_degrees": [168.7], "iao_charge": -0.88, "iao_charge_in_the_clean_stack": -0.91}, {"atom": "Si203", "bonds_angstrom": {"O157": 1.613, "O180": 1.616, "O110": 1.619, "O155": 1.633}, "bond_angles_degrees": [103.3, 107.5, 109.4, 110.3, 111.5, 114.8], "iao_charge": 1.78, "iao_charge_in_the_clean_stack": 1.78}], "distances_across_the_defect_angstrom": {"Si19–Si24": 2.96, "Si3–Si8": 3.34, "Si3–Si19": 3.46, "Si24–Si8": 3.7, "Si19–Si8": 3.83, "Si3–Si24": 4.02}, "new_bonds_angstrom": {"Si3–Si4": 2.38, "Si8–O113": 1.67, "O110–Si203": 1.62}, "broken_bonds_angstrom": {"Si4–O110": 3.3, "O113–Si203": 3.45}, "largest_move_of_a_host_atom_angstrom": {"within 5 Å": 2.87, "beyond": 0.18}, "localised_orbitals": [{"eV": 0.64, "spin": "both", "filling": 0.0, "share_on_the_near_atoms": 0.6, "largest_shares": {"Si24": 0.19, "Si19": 0.17, "Ge16": 0.07, "Ge10": 0.05}}], "included_correction_for_periodic_images_eV": 0.0, "near_atoms_angstrom": {"O113": [0.14, 0.17, -1.16], "Si3": [1.61, -0.65, -1.24], "Si8": [-1.32, 0.94, -1.4], "Si19": [0.94, 1.06, 1.69], "Si24": [-1.12, -1.08, 1.69], "O108": [-2.54, -0.11, -1.28], "Ge10": [2.29, 2.57, 0.14], "O110": [1.71, -1.5, -2.63], "O118": [-1.33, 1.41, -2.97], "Si12": [2.55, -2.51, 0.09], "Si14": [-2.46, 2.65, 0.1], "Si4": [3.4, 0.93, -1.17], "Ge16": [-2.68, -2.65, 0.36], "Si28": [2.63, -0.03, 2.92], "Si27": [-0.06, -2.64, 3.04], "O180": [-0.34, -0.79, -3.95], "Ge32": [-2.82, 0.05, 2.9], "Si25": [-0.08, 2.64, 3.09], "Si203": [1.22, -1.18, -4.14], "H114": [3.77, 1.4, -2.53], "O155": [2.15, 0.0, -4.77], "Ge15": [5.27, -0.01, 0.03], "O157": [1.28, -2.5, -5.07]}}, "change of HSE06's formation energy in a cell of twice the area, eV": -0.23, "higher_forms_without_the_electronic_search": {"r²SCAN": [{"eV_higher": 0.76, "net_spin_moment_mu_B": 0, "new_bonds_angstrom": {"Si3–Si203": 2.39, "Si7–Si8": 2.48, "Si8–O113": 1.67, "Si14–O108": 1.67}, "broken_bonds_angstrom": {"Si7–O108": 3.38, "Si8–Si14": 3.16, "O113–Si203": 3.21}}, {"eV_higher": 0.88, "net_spin_moment_mu_B": 0, "new_bonds_angstrom": {"Si3–Si4": 2.36, "Si19–O110": 1.71}, "broken_bonds_angstrom": {"Si4–O110": 3.1}}, {"eV_higher": 1.12, "net_spin_moment_mu_B": 0, "new_bonds_angstrom": {"Si2–O113": 1.61, "Si3–Si4": 2.41, "Si12–O113": 1.65, "O110–Si203": 1.62}, "broken_bonds_angstrom": {"Si2–Si12": 3.11, "Si3–O113": 3.18, "Si4–O110": 3.26, "O113–Si203": 4.3}}, {"eV_higher": 1.51, "net_spin_moment_mu_B": 0}, {"eV_higher": 1.58, "net_spin_moment_mu_B": 0}, {"eV_higher": 1.61, "net_spin_moment_mu_B": 0}, {"eV_higher": 1.67, "net_spin_moment_mu_B": 0, "new_bonds_angstrom": {"Si7–Si8": 2.55, "Si14–O108": 1.67}, "broken_bonds_angstrom": {"Si7–O108": 3.41, "Si8–Si14": 3.19}}, {"eV_higher": 2.06, "net_spin_moment_mu_B": 0, "new_bonds_angstrom": {"Si3–Si203": 2.37, "Si12–O113": 1.67}, "broken_bonds_angstrom": {"Si3–Si12": 3.14, "O113–Si203": 3.48}}]}}, {"charge": "−1", "formation_energy_eV": {"HSE06": 2.95, "HISS": 3.53, "r²SCAN": 2.63}, "in_HSE06": {"net_spin_moment_mu_B": 1, "atoms": [{"atom": "Si3", "bonds_angstrom": {"O110": 1.647, "O113": 1.675, "Si4": 2.393, "Si12": 2.469}, "bond_angles_degrees": [92.2, 101.6, 107.2, 107.4, 110.6, 134.5], "iao_charge": 1.02, "iao_charge_in_the_clean_stack": 1.07}, {"atom": "Si19", "bonds_angstrom": {"Si25": 2.336, "Si28": 2.352, "Ge10": 2.472}, "bond_angles_degrees": [103.4, 104.2, 105.8], "iao_charge": -0.12, "iao_charge_in_the_clean_stack": 0.01}, {"atom": "Si24", "bonds_angstrom": {"Si27": 2.319, "Ge32": 2.387, "Ge16": 2.486}, "bond_angles_degrees": [97.6, 101.7, 105.6], "iao_charge": -0.08, "iao_charge_in_the_clean_stack": 0.05}, {"atom": "Si8", "bonds_angstrom": {"O108": 1.623, "O118": 1.652, "O113": 1.657, "Si14": 2.531}, "bond_angles_degrees": [95.0, 103.3, 104.3, 110.9, 111.1, 129.4], "iao_charge": 1.42, "iao_charge_in_the_clean_stack": 1.08}, {"atom": "Si4", "bonds_angstrom": {"H114": 1.493, "Ge10": 2.371, "Si3": 2.393, "Ge15": 2.417}, "bond_angles_degrees": [98.8, 109.4, 110.5, 110.8, 111.8, 114.8], "iao_charge": 0.06, "iao_charge_in_the_clean_stack": 0.73}, {"atom": "O110", "bonds_angstrom": {"Si203": 1.608, "Si3": 1.647}, "bond_angles_degrees": [133.0], "iao_charge": -0.91, "iao_charge_in_the_clean_stack": -0.9}, {"atom": "O113", "bonds_angstrom": {"Si8": 1.657, "Si3": 1.675}, "bond_angles_degrees": [174.6], "iao_charge": -0.88, "iao_charge_in_the_clean_stack": -0.91}, {"atom": "Si203", "bonds_angstrom": {"O110": 1.608, "O180": 1.614, "O157": 1.621, "O155": 1.639}, "bond_angles_degrees": [105.2, 106.5, 108.8, 109.6, 112.3, 114.5], "iao_charge": 1.78, "iao_charge_in_the_clean_stack": 1.78}], "distances_across_the_defect_angstrom": {"Si19–Si24": 3.23, "Si3–Si8": 3.33, "Si3–Si19": 3.36, "Si24–Si8": 3.62, "Si19–Si8": 3.83, "Si3–Si24": 3.95}, "new_bonds_angstrom": {"Si3–Si4": 2.39, "Si8–O113": 1.66, "O110–Si203": 1.61}, "broken_bonds_angstrom": {"Si4–O110": 3.28, "O113–Si203": 3.37}, "largest_move_of_a_host_atom_angstrom": {"within 5 Å": 2.86, "beyond": 0.19}, "hirshfeld_spins": {"Si24": 0.24, "Si19": 0.22, "Ge16": 0.06, "Ge10": 0.05}, "hyperfine_couplings_MHz": [{"atom": "Si24", "isotope": "Si-29", "isotropic": -515.2, "principal_values": [-565.1, -493.3, -487.1]}, {"atom": "Si19", "isotope": "Si-29", "isotropic": -437.2, "principal_values": [-483.2, -416.3, -412.1]}, {"atom": "Si18", "isotope": "Si-29", "isotropic": -64.8, "principal_values": [-71.0, -62.7, -60.8]}, {"atom": "Si21", "isotope": "Si-29", "isotropic": -49.1, "principal_values": [-57.3, -45.7, -44.2]}], "localised_orbitals": [{"eV": -0.3, "spin": "down", "filling": 1.0, "share_on_the_near_atoms": 0.53, "largest_shares": {"Si24": 0.14, "Si19": 0.14, "Ge32": 0.04, "Si27": 0.04}}, {"eV": 0.34, "spin": "up", "filling": 1.0, "share_on_the_near_atoms": 0.64, "largest_shares": {"Si24": 0.2, "Si19": 0.19, "Ge16": 0.06, "Ge10": 0.05}}, {"eV": 1.14, "spin": "down", "filling": 0.0, "share_on_the_near_atoms": 0.61, "largest_shares": {"Si24": 0.19, "Si19": 0.17, "Ge16": 0.05, "Ge10": 0.04}}], "included_correction_for_periodic_images_eV": -0.08, "near_atoms_angstrom": {"O113": [0.13, 0.18, -1.22], "Si3": [1.6, -0.62, -1.2], "Si8": [-1.35, 0.92, -1.39], "Si19": [1.04, 1.16, 1.6], "Si24": [-1.18, -1.19, 1.55], "O108": [-2.56, -0.15, -1.3], "O110": [1.72, -1.46, -2.61], "Si12": [2.53, -2.49, 0.11], "O118": [-1.38, 1.41, -2.96], "Ge10": [2.38, 2.65, 0.15], "Si14": [-2.47, 2.63, 0.11], "Si4": [3.41, 0.95, -1.15], "Ge16": [-2.75, -2.72, 0.38], "Si28": [2.64, 0.03, 2.9], "Si27": [-0.11, -2.64, 3.0], "Ge32": [-2.79, -0.03, 2.87], "Si25": [-0.02, 2.65, 3.06], "O180": [-0.34, -0.78, -3.97], "Si203": [1.22, -1.16, -4.11], "H114": [3.78, 1.36, -2.54], "O155": [2.15, 0.01, -4.78], "Ge15": [5.27, -0.02, 0.03], "O157": [1.29, -2.48, -5.05]}}, "change of HSE06's formation energy in a cell of twice the area, eV": -0.07, "higher_forms_without_the_electronic_search": {"r²SCAN": [{"eV_higher": 0.83, "net_spin_moment_mu_B": 1, "new_bonds_angstrom": {"Si3–Si203": 2.39, "Si7–Si8": 2.49, "Si8–O113": 1.66, "Si14–O108": 1.67}, "broken_bonds_angstrom": {"Si7–O108": 3.4, "Si8–Si14": 3.16, "O113–Si203": 3.15}}, {"eV_higher": 0.89, "net_spin_moment_mu_B": 1, "new_bonds_angstrom": {"Si3–Si203": 2.39, "Si8–O113": 1.66}, "broken_bonds_angstrom": {"O113–Si203": 3.16}}, {"eV_higher": 1.08, "net_spin_moment_mu_B": 1, "new_bonds_angstrom": {"Si3–Si19": 2.37, "Si8–O113": 1.6}, "broken_bonds_angstrom": {"Si3–Si12": 2.69, "O113–Si203": 3.86}}, {"eV_higher": 1.4, "net_spin_moment_mu_B": 1}, {"eV_higher": 1.59, "net_spin_moment_mu_B": 1, "new_bonds_angstrom": {"Si7–Si8": 2.57, "Si14–O108": 1.66}, "broken_bonds_angstrom": {"Si7–O108": 3.42, "Si8–Si14": 3.2}}, {"eV_higher": 1.63, "net_spin_moment_mu_B": 1}, {"eV_higher": 1.66, "net_spin_moment_mu_B": 1}, {"eV_higher": 1.69, "net_spin_moment_mu_B": 1}, {"eV_higher": 1.99, "net_spin_moment_mu_B": 1, "new_bonds_angstrom": {"Si3–Si203": 2.38, "Si12–O113": 1.67}, "broken_bonds_angstrom": {"Si3–Si12": 3.15, "O113–Si203": 3.43}}]}}, {"charge": "−2", "formation_energy_eV": {"HSE06": 3.88, "HISS": 4.79, "r²SCAN": 3.33}, "in_HSE06": {"net_spin_moment_mu_B": 0, "atoms": [{"atom": "Si3", "bonds_angstrom": {"O113": 1.675, "O110": 1.679, "Si4": 2.399, "Si12": 2.484}, "bond_angles_degrees": [90.1, 101.4, 102.4, 104.2, 113.0, 138.7], "iao_charge": 0.98, "iao_charge_in_the_clean_stack": 1.07}, {"atom": "Si19", "bonds_angstrom": {"Si28": 2.351, "Si25": 2.356, "Ge10": 2.437}, "bond_angles_degrees": [101.5, 102.2, 105.4], "iao_charge": -0.22, "iao_charge_in_the_clean_stack": 0.01}, {"atom": "Si24", "bonds_angstrom": {"Si27": 2.331, "Ge32": 2.409, "Ge16": 2.449}, "bond_angles_degrees": [95.4, 99.9, 100.6], "iao_charge": -0.2, "iao_charge_in_the_clean_stack": 0.05}, {"atom": "Si8", "bonds_angstrom": {"O108": 1.625, "O113": 1.643, "O118": 1.667, "Si14": 2.509}, "bond_angles_degrees": [97.0, 101.9, 102.2, 110.8, 112.1, 129.9], "iao_charge": 1.41, "iao_charge_in_the_clean_stack": 1.08}, {"atom": "Si4", "bonds_angstrom": {"H114": 1.496, "Ge10": 2.364, "Si3": 2.399, "Ge15": 2.418}, "bond_angles_degrees": [97.9, 109.0, 109.8, 110.6, 111.9, 116.8], "iao_charge": 0.06, "iao_charge_in_the_clean_stack": 0.73}, {"atom": "O110", "bonds_angstrom": {"Si203": 1.598, "Si3": 1.679}, "bond_angles_degrees": [134.1], "iao_charge": -0.92, "iao_charge_in_the_clean_stack": -0.9}, {"atom": "O113", "bonds_angstrom": {"Si8": 1.643, "Si3": 1.675}, "bond_angles_degrees": [175.9], "iao_charge": -0.88, "iao_charge_in_the_clean_stack": -0.91}, {"atom": "Si203", "bonds_angstrom": {"O110": 1.598, "O180": 1.614, "O157": 1.632, "O155": 1.649}, "bond_angles_degrees": [105.1, 106.6, 107.1, 110.3, 113.8, 113.9], "iao_charge": 1.78, "iao_charge_in_the_clean_stack": 1.78}], "distances_across_the_defect_angstrom": {"Si3–Si19": 3.11, "Si19–Si24": 3.29, "Si3–Si8": 3.32, "Si24–Si8": 3.53, "Si3–Si24": 3.76, "Si19–Si8": 3.83}, "new_bonds_angstrom": {"Si3–Si4": 2.4, "Si8–O113": 1.64, "O110–Si203": 1.6}, "broken_bonds_angstrom": {"Si4–O110": 3.25, "O113–Si203": 3.28}, "largest_move_of_a_host_atom_angstrom": {"within 5 Å": 2.9, "beyond": 0.21}, "localised_orbitals": [{"eV": -0.1, "spin": "both", "filling": 1.0, "share_on_the_near_atoms": 0.51, "largest_shares": {"Si24": 0.12, "Si19": 0.12, "Ge32": 0.04, "Si27": 0.03}}, {"eV": 0.79, "spin": "both", "filling": 1.0, "share_on_the_near_atoms": 0.66, "largest_shares": {"Si24": 0.2, "Si19": 0.18, "Ge16": 0.06, "Ge10": 0.05}}], "included_correction_for_periodic_images_eV": -0.31, "near_atoms_angstrom": {"O113": [0.08, 0.25, -1.3], "Si3": [1.55, -0.53, -1.12], "Si19": [1.13, 1.15, 1.47], "Si24": [-1.16, -1.22, 1.4], "Si8": [-1.41, 0.94, -1.39], "O108": [-2.6, -0.16, -1.35], "O110": [1.69, -1.38, -2.56], "Si12": [2.51, -2.46, 0.12], "O118": [-1.46, 1.45, -2.98], "Si14": [-2.5, 2.62, 0.12], "Ge10": [2.47, 2.71, 0.15], "Si4": [3.42, 0.98, -1.15], "Si28": [2.66, 0.06, 2.89], "Ge16": [-2.78, -2.74, 0.39], "Ge32": [-2.75, -0.1, 2.82], "Si25": [0.03, 2.59, 2.98], "Si27": [-0.15, -2.63, 2.96], "O180": [-0.36, -0.74, -3.99], "Si203": [1.2, -1.12, -4.06], "H114": [3.82, 1.34, -2.55], "O155": [2.14, 0.04, -4.77], "Ge15": [5.26, -0.02, 0.04], "O157": [1.28, -2.44, -5.02]}}, "change of HSE06's formation energy in a cell of twice the area, eV": 0.14, "higher_forms_without_the_electronic_search": {"r²SCAN": [{"eV_higher": 0.51, "net_spin_moment_mu_B": 0, "new_bonds_angstrom": {"Si3–Si4": 2.35, "Si3–Si19": 2.52, "Si8–O113": 1.61, "Si19–O113": 1.75, "O110–Si203": 1.6}, "broken_bonds_angstrom": {"Si3–O113": 3.0, "Si4–O110": 3.29, "Si19–Si28": 2.73, "O113–Si203": 4.24}}, {"eV_higher": 0.62, "net_spin_moment_mu_B": 0, "new_bonds_angstrom": {"Si3–Si4": 2.46, "Si8–O113": 1.64, "Si14–O113": 1.67, "O110–Si203": 1.59}, "broken_bonds_angstrom": {"Si3–O113": 3.71, "Si4–O110": 3.22, "Si8–Si14": 3.15, "O113–Si203": 5.46}}, {"eV_higher": 0.89, "net_spin_moment_mu_B": 0, "new_bonds_angstrom": {"Si3–Si203": 2.39, "Si8–O113": 1.66}, "broken_bonds_angstrom": {"O113–Si203": 3.11}}, {"eV_higher": 1.21, "net_spin_moment_mu_B": 0}, {"eV_higher": 1.38, "net_spin_moment_mu_B": 0, "new_bonds_angstrom": {"Si7–Si8": 2.59, "Si14–O108": 1.65}, "broken_bonds_angstrom": {"Si7–O108": 3.43, "Si8–Si14": 3.2}}, {"eV_higher": 1.9, "net_spin_moment_mu_B": 0, "new_bonds_angstrom": {"Si3–Si203": 2.39, "Si12–O113": 1.66}, "broken_bonds_angstrom": {"Si3–Si12": 3.16, "O113–Si203": 3.38}}]}}], "charges_tried_and_not_held": {"r²SCAN": {"+4": "a hole lay in the stack's own filled states, wholly or in part", "+3": "a hole lay in the stack's own filled states, wholly or in part", "−3": "the charge or a change of bonds went elsewhere in the stack", "−4": "the charge or a change of bonds went elsewhere in the stack"}}, "agreement_of_the_functionals": {"formation_energies_of_one_sign": "5 of 5"}, "run_times": ["r²SCAN relaxation in our DFT code, 23 runs (288 to 289 atoms): 197 to 1,268 s each on 16 vCPUs (AMD EPYC, Intel Xeon).", "search of the defect's forms with the learned potential PET-MAD, 2 runs (288 atoms): 464 to 513 s each on 16 vCPUs (AMD EPYC).", "r²SCAN single point with a search for lower states in our DFT code (289 atoms): 242 s on 32 vCPUs (AMD EPYC).", "r²SCAN rough single points on the proposed forms in our DFT code, 8 runs (288 atoms): 254 to 841 s each on 16 vCPUs (AMD EPYC 9755, Intel Xeon, Intel Xeon 6975P-C).", "r²SCAN relaxation in our DFT code, 17 runs (288 atoms): 185 to 1,761 s each on 32 vCPUs (AMD EPYC, AMD EPYC 9755, Intel Xeon).", "relaxations with a learned potential, and not DFT, 10 runs (288 atoms): 7 to 11 s each on one shared H100.", "r²SCAN single point with a search for lower states in our DFT code, 17 runs (288 atoms): 19 to 81 s each on one H100.", "r²SCAN relaxation in our DFT code, 52 runs (288 to 289 atoms): 15 to 63 s each on one H100.", "HSE06 relaxation in our DFT code (289 atoms): 642 s on 32 vCPUs (AMD EPYC).", "HSE06 single point with a search for lower states in our DFT code (289 atoms): 87 s on one H200.", "HSE06 relaxation in our DFT code, 12 runs (288 to 578 atoms): 29 to 179 s each on one H100.", "HSE06 single point with a search for lower states in our DFT code, 11 runs (288 atoms): 65 to 293 s each on one H100.", "HISS single point with a search for lower states in our DFT code, 6 runs (288 to 289 atoms): 82 to 132 s each on one H100.", "TASK single point with a search for lower states in our DFT code, 5 runs (288 atoms): 21 to 75 s each on one H100.", "TASK single point with a search for lower states in our DFT code (289 atoms): 222 s on 32 vCPUs (AMD EPYC)."]}